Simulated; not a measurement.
{"formula": "La2Rh4PtSb3", "space_group": "P-4m2", "property": "relaxed structure and formation energy", "method": {"name": "r²SCAN", "program": "our DFT code", "known_error": "On compounds other than oxides and halides in our tests, it missed measured formation enthalpies by 0.06 eV per atom and volumes by 1.6% on average. Its competing phases and elements may have used any of our builds. Put on one zero, their energies agreed within 0.13 meV per atom in nine of ten, but about one magnetic run in fifty ended in another state."}, "notes": ["A learned potential took the relaxation's first steps, and DFT finished it. No distortion of lower symmetry was looked for, except any that an order of spins or orbitals brings, so the crystal may be unstable against one.", "The values with spin–orbit coupling rest on a further run, with no atom moved. All the others leave it out. In our tests on six compounds, our DFT code and VASP differed by 0.01 eV per atom on average in the coupling's effect on the formation energy.", "The hull is built from a list of measured and predicted phases of these elements, in the same method. Most of those were relaxed by a learned potential and then loosely by DFT, which in a few left the potential's cell as it was.", "In our tests the cohesive energies of 22 transition metals missed by 0.4 eV per atom on average, and a compound carries its elements' errors in proportion.", "The states at the Fermi level are averaged over about 0.1 eV.", "A label such as Rh1 counts that element's sites, in the structure's order.", "The formation energy is relative to double hcp La, fcc Rh, fcc Pt and rhombohedral Sb.", "Our list of phases has no other structure of this formula, so none was compared."], "values": {"formation_energy_eV_per_atom": -0.859, "energy_above_hull_meV_per_atom": 51, "cohesive_energy_eV_per_atom": 5.15, "band_gap_eV": 0.0, "states_at_fermi_level_per_eV_per_atom": 0.54, "unenhanced_sommerfeld_coefficient_mJ_per_K2_per_mol_of_atoms": 1.27, "density_g_per_cm3": 9.92, "volume_Å3_per_atom": 20.92, "magnetic_order": "none", "formation_energy_with_spin_orbit_eV_per_atom": -0.848, "band_gap_with_spin_orbit_eV": 0.0, "states_at_fermi_level_with_spin_orbit_per_eV_per_atom": 0.54, "dimensions_of_bonding": 3, "is_polar": false, "nearest_neighbours_Å": {"Rh–Sb": 2.54, "Rh–Pt": 2.78, "La–Rh": 3.11}, "neighbours": {"La": "8 Rh (4 at 3.11 and 4 at 3.83 Å), 2 Pt at 3.39 Å and 6 Sb (2 at 3.39 and 4 at 3.43 Å)", "Rh1 and Rh2": "4 Sb at 2.60 Å, 4 Rh at 2.99 Å and 4 La at 3.83 Å", "Rh3": "3 Sb (1 at 2.54 and 2 at 2.78 Å), 2 Pt at 2.78 Å and 4 La at 3.11 Å", "Pt": "4 Rh at 2.78 Å, 4 Sb at 2.99 Å and 4 La at 3.39 Å [cuboctahedron]", "Sb1": "4 Rh at 2.78 Å, 4 Pt at 2.99 Å and 4 La at 3.39 Å [cuboctahedron]", "Sb2": "5 Rh (1 at 2.54 and 4 at 2.60 Å) and 4 La at 3.43 Å"}, "lowest_mixture_of_other_formulas": [{"formula": "LaRh3Sb2", "space_group": "C2/m", "share_of_atoms": 0.786, "formation_energy_eV_per_atom": -0.821, "structure_is_from": "Alexandria"}, {"formula": "LaPtSb", "space_group": "P6_3mc", "share_of_atoms": 0.114, "formation_energy_eV_per_atom": -1.339, "structure_is_by_analogy": true}, {"formula": "La7Pt16", "space_group": "I-42m", "share_of_atoms": 0.079, "formation_energy_eV_per_atom": -1.148, "structure_is_by_analogy": true}, {"formula": "LaRhPt", "space_group": "Imma", "share_of_atoms": 0.021, "formation_energy_eV_per_atom": -0.974, "structure_is_by_analogy": true}], "energy_above_that_mixture_meV_per_atom": 51}, "structure": {"cell": {"a": 4.226, "c": 11.71}, "sites": [["La", "2g", 0, 0.5, 0.2733], ["Rh", "1a", 0, 0, 0], ["Rh", "1b", 0.5, 0.5, 0], ["Rh", "2g", 0, 0.5, 0.6542], ["Pt", "1c", 0.5, 0.5, 0.5], ["Sb", "1d", 0, 0, 0.5], ["Sb", "2g", 0, 0.5, 0.8711]], "relaxed_in": "r²SCAN", "before_relaxation": {"source": "a calculated one from the Alexandria database", "space_group": "P-4m2", "cell": {"a": 4.217, "c": 11.934}, "sites": [["La", "2g", 0, 0.5, 0.2743], ["Rh", "1a", 0, 0, 0], ["Rh", "1b", 0.5, 0.5, 0], ["Rh", "2g", 0, 0.5, 0.6567], ["Pt", "1c", 0.5, 0.5, 0.5], ["Sb", "1d", 0, 0, 0.5], ["Sb", "2g", 0, 0.5, 0.871]]}}, "notes_on_the_results": {"notes": ["No lower state came from starting with parallel or opposed spins."]}, "run_times": {"relaxation_and_ground_state": ["The learned potential PET-MAD, first guess at the structure, which DFT may not use (10 atoms): 11 s on 4 vCPUs (AMD EPYC).", "Our DFT code, r²SCAN single point, 9 runs: from 15 s (10 atoms, 144 k-points, light settings) to 85 s (20 atoms, 72 k-points, spin-polarised, light settings) on 4 vCPUs (Intel Xeon), summing to 7.0 min.", "Our DFT code, r²SCAN single point, 2 runs (20 atoms, 72 k-points, spin-polarised, light settings): 30 to 36 s each on 16 vCPUs (Intel Xeon).", "Our DFT code, r²SCAN relaxation (10 atoms, 196 k-points, 5 steps): 13 s on 16 vCPUs (Intel Xeon).", "Our DFT code, r²SCAN single point with band energies (10 atoms, 256 k-points, bands at 121 k-points): 24 s on 16 vCPUs (Intel Xeon).", "Our DFT code, r²SCAN single point with density of states (10 atoms, 147 k-points, 1,176-point k-mesh for the density of states): 10 s on 16 vCPUs (AMD EPYC).", "Our DFT code, r²SCAN+SOC single point with density of states (10 atoms, 147 k-points, 1,176-point k-mesh for the density of states): 33 s on 16 vCPUs (AMD EPYC).", "Together these used 68 vCPU-minutes."]}}